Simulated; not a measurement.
{"film": "amorphous In–Zn oxide (In:Zn = 5:1)", "defect": "one H in an oxygen vacancy", "method": "Plane-wave PAW DFT in VASP 6.6.1, with the potentials In_d, Ga_d_GW, Zn, O and H, at 450 eV, in a periodic amorphous cell of about 72 metal atoms, made self-consistent at the one k-point (¼, ¼, ¼). Each run begins with a rough one in PBEsol, which in a charged cell gives a BRMIX warning, as it starts from neutral atoms. Every run is a single point at a structure that r²SCAN relaxed in our DFT code, in a cell that a learned potential had quenched. A defect's structure is a minimum from a search about one site. It needn't be the lowest there, nor its charge the stable one. The cell has one defect for about 100 O, and a uniform background cancels any charge. Its O are matched to the perfect film's by the least movement, which also names any vacant site, and a distance from the defect is from the nearest of that site and its H. r²SCAN and LAK are meta-GGAs, and HSE06 is a screened hybrid. A shift is a core electron's binding energy, as XPS sees it, less its element's mean in the perfect cell. An initial-state shift has no hole, and is that of the depth of r²SCAN's 1s level, for the metals too. A shift with the hole comes from the cost in total energy of taking an electron from one atom's O 1s, In 3d, Ga 2p or Zn 2p shell and out of the cell, while the valence electrons relax, without spin, and the atoms and the other core electrons are held. That cost less the 1s level's depth is set against its mean over eight O, or two atoms of that metal, drawn at random from the perfect cell, and the difference is added to the initial-state shift. A defect's cell is aligned with the perfect one on the levels of the half of the atoms that lie furthest from the defect. The atoms described are any hydroxyl's O, the nearest metal to any H on metal and, where electrons are trapped, the nearby metal or pair of metals whose spheres gain most s electrons in r²SCAN. Beside an H, those must also match the metals that hold the electrons in our DFT code. If that leaves no O or no metal, the most changed one is added, which is that within 4 Å whose 1s level the defect moves most, up or down. In, Ga and Zn count as bonded to O within 2.65, 2.35 and 2.5 Å, and to H within 2.45, 2.2 and 2.25, and H to O within 1.3.", "film's_making": "The film is modelled by 7 cubic, periodic and stoichiometric cells of 174 atoms, with no surface and no hydrogen of their own. A learned potential cooled each from a melt, at 30 K/ps from 1,900 to 700 K, at no pressure. Most compositions were cooled more slowly, but those like this one then tend to crystallise. 1 more of this film's cells was dropped for beginning to crystallise. r²SCAN relaxed the cells to zero pressure, though a cube keeps a shear stress of about 1 GPa, and aged them: it put a vacancy (neutral, and +2) or a proton at each O, or a hydride beside each metal atom, relaxed, undid that and relaxed again, and kept any form that was over 0.04 eV lower with no O–O or metal–metal bond. A wider search can still find lower ones. A sputtered or ALD film isn't made so, and its structure may differ.", "known_errors": "An initial-state shift can have the wrong sign beside a defect: in our first 450 or so defects, r²SCAN's hole added 0.4 to 1.0 eV at a hydroxyl, and took 0.3 to 1.0 eV from a metal with trapped electrons, 0.2 ± 0.1 from a hydride's metal and 0.1 ± 0.2 from an O beside a vacancy. Beside a charged defect that was alone, with no free carriers, the shifts would be roughly 0.2 eV higher for each positive charge and lower for each negative one, which can be 100% of them, and that isn't added. The few drawn atoms leave the zero of the shifts with a hole unsure by about 0.04 eV, or 8% of a shift of 0.5 eV. In five defects' cells, a cutoff of 600 eV or four k-points moved r²SCAN's shifts by at most 0.01 eV, or 2% of their mean size. Between gases, such shifts were within about 5% of those of PySCF with all electrons, though each metal had only two or three gases. No larger cell was tried, and no second code has repeated a film.", "lab_check": "Against hydroxyls' measured O 1s shifts in eight crystalline hydroxides and oxyhydroxides, r²SCAN's were 14% (0.16 eV) off on average, mostly too small, which passes our bar of 25%. LAK's and HSE06's were 12% off. In amorphous InGaZnO₄, ZnGa₂O₄ and ZnAl₂O₄, seven separations of O 1s from a metal's line, less the same in that metal's own oxide, were 92% (0.23 eV) off in r²SCAN, which misses that bar, though the sources themselves scatter by 0.1 to 0.3 eV. The shifts of metal–metal bonds in GaSe and InSe had the right sign and were 33% too small, but are too few for a test. No shift at a vacancy or a hydride was checked.", "series": "XPS shifts: single H atoms in oxygen vacancies in amorphous In–Zn oxide (In:Zn = 5:1)", "cell": {"name": "cell 4, site 76", "atoms_with_no_defect": "In60 Zn12 O102", "side_Å": 13.25, "film's_density_g/cm³": 6.63}, "charge": "+1", "hydrogen_is": "H on metal", "metals_about_the_vacant_site_in_the_perfect_film": "In3", "atoms_within_4_Å_of_the_defect_or_described_below,_by_their_numbers_in_this_cell,_xyz_in_Å": "the vacant site: -0.10 0.20 0.10; H 173: 0.00 0.00 0.00; In 8: 1.64 -0.80 0.09; In 35: -1.71 -0.79 -1.14; In 7: -0.15 1.69 1.91; O 141: 1.32 2.31 0.67; O 90: -1.52 0.07 2.40; O 142: -1.39 -2.40 0.09; O 73: 0.01 -0.93 -2.66; O 170: 0.92 -2.36 1.40; Zn 64: -0.86 -1.80 2.16; O 88: -1.87 1.04 -2.11; O 163: -1.94 2.49 0.86; O 81: 2.58 0.15 -1.74; O 80: 1.59 0.68 2.84; In 21: -1.62 2.96 -1.15; O 166: 1.98 -2.53 -1.15; O 99: -3.49 -0.61 0.23; O 172: 0.28 3.20 -1.90; O 104: 3.51 -0.30 0.92; In 32: 0.27 -3.73 -0.11; In 46: -3.48 1.09 1.57; In 28: 3.08 1.76 1.65; Zn 68: 1.33 3.89 -0.35", "atoms": [{"line": "O 1s of atom 141", "is": "the most changed O within 4 Å", "neighbours_(and_how_many_O_each_metal_has)": "Zn at 1.88 Å (4 O), In at 2.03 Å (5 O), In at 2.08 Å (5 O)", "from_the_defect_Å": 2.62, "in_the_perfect_film": "Zn at 1.85 Å (4 O), In at 2.04 Å (5 O), In at 2.04 Å (6 O)", "moved_from_there_Å": 0.4, "initial-state_shift_in_r²SCAN_eV": -0.09, "of_which_the_change_from_the_perfect_film_eV": 0.59, "shift_with_the_hole_eV": {"r²SCAN": 0.07, "LAK": 0.06, "HSE06": 0.05}}, {"line": "In 3d of atom 8", "is": "the nearest metal to an H on metal", "neighbours": "O at 2.11, 2.15, 2.15 and 2.27 Å; H at 1.83 Å; nearest metal Zn at 3.12 Å", "from_the_defect_Å": 1.83, "in_the_perfect_film": "O at 2.04, 2.11, 2.15, 2.16 and 2.29 Å; nearest metal Zn at 3.12 Å", "moved_from_there_Å": 0.05, "initial-state_shift_in_r²SCAN_eV": 0.55, "of_which_the_change_from_the_perfect_film_eV": 0.49, "shift_with_the_hole_eV": {"r²SCAN": 0.35, "LAK": 0.35, "HSE06": 0.37}}], "other_atoms_within_4_Å": {"columns": "the atom (and its neighbours), its distance from the defect in Å, its initial-state shift in r²SCAN, and the change in that from the perfect film, in eV", "rows": ["In 35 (5 O and 1 H, was 6 O) 2.20 0.55 0.59", "In 7 (5 O, was 6 O) 2.35 0.11 0.66", "O 90 (In3Zn) 2.71 0.35 0.32", "O 142 (In3Zn) 2.78 0.02 0.23", "O 73 (In4) 2.82 0.43 0.14", "O 170 (In2Zn2) 2.89 -0.06 0.12", "Zn 64 (5 O) 2.94 0.04 0.08", "O 88 (In4) 2.95 0.68 0.20", "O 163 (In4) 3.03 0.67 0.20", "O 81 (In3Zn) 3.11 0.46 0.11", "O 80 (In3) 3.26 -0.46 0.20", "In 21 (5 O) 3.39 0.30 0.02", "O 166 (In4) 3.42 0.16 0.02", "O 99 (In4) 3.49 0.23 0.13", "O 172 (In2Zn) 3.63 0.25 -0.04", "O 104 (In3Zn) 3.64 0.65 0.06", "In 32 (6 O) 3.74 -0.27 0.11", "In 46 (5 O) 3.79 0.50 0.13", "In 28 (5 O) 3.87 -0.12 0.19", "Zn 68 (4 O) 3.99 -0.27 0.18"]}, "initial-state_shifts_in_r²SCAN_of_the_cell's_101_O": {"mean_change_from_the_perfect_film_of_the_13_within_4_Å_eV": 0.18, "greatest_eV": {"here": 0.86, "at_the_same_sites_in_the_perfect_film": 0.88}, "number_over_+0.8_eV": {"here": 1, "at_the_same_sites_in_the_perfect_film": 1}}, "rough_addition_to_the_shifts_beside_the_defect_if_it_were_alone,_with_no_background_or_free_carriers,_as_a_point_charge_in_the_film's_calculated_static_permittivity_eV": 0.16, "mean_seconds_for_one_hole_on_16_vCPUs,_with_the_last_two_starting_from_r²SCAN's_orbitals": {"the start in PBEsol": 284, "r²SCAN": 437, "LAK": 650, "HSE06": 2700}, "run_times": ["r²SCAN ground state, with core levels and field gradients, in VASP, 2 runs (174 atoms): 565 to 573 s each on 16 vCPUs (AMD EPYC, Intel Xeon).", "single points with a core hole in r²SCAN, then LAK, then HSE06, in VASP, 2 runs (174 atoms): 3,962 to 4,183 s each on 16 vCPUs (AMD EPYC, Intel Xeon).", "LAK ground state, with core levels and field gradients, in VASP (174 atoms): 1,045 s on 16 vCPUs (AMD EPYC).", "HSE06 ground state, with core levels and field gradients, in VASP (174 atoms): 2,927 s on 16 vCPUs (Intel Xeon)."]}